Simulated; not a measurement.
{"formula": "Na3MnCr3S8", "space_group": "R-3m", "property": "relaxed structure and formation energy", "method": {"name": "r²SCAN", "program": "dft", "known_error": "On compounds other than oxides and halides in our tests, it missed measured formation enthalpies by 0.06 eV per atom and volumes by 1.6% on average. Its competing phases and elements may have used any of our builds. Put on one zero, their energies agreed within 0.13 meV per atom in nine of ten, but about one magnetic run in fifty ended in another state."}, "notes": ["A learned potential took the relaxation's first steps, and DFT finished it. No distortion of lower symmetry was looked for, except any that an order of spins or orbitals brings, so the crystal may be unstable against one.", "The hull is built from a list of measured and predicted phases of these elements, in the same method. Most of those were relaxed by a learned potential and then loosely by DFT, which in a few left the potential's cell as it was.", "In our tests the cohesive energies of 22 transition metals missed by 0.4 eV per atom on average, and a compound carries its elements' errors in proportion.", "A label such as S1 counts that element's sites, in the structure's order.", "Our list of phases has no other structure of this formula, so none was compared.", "r²SCAN can choose the wrong magnetic order, or give one to a crystal that really has none."], "caution": "Some of these results are doubtful; see the notes after them.", "values": {"formation_energy_eV_per_atom": -1.18, "energy_above_hull_meV_per_atom": 0, "cohesive_energy_eV_per_atom": 3.88, "band_gap_eV": 0.67, "gap_is_direct": false, "least_direct_gap_eV": 0.8, "density_g_per_cm3": 3.16, "volume_Å3_per_atom": 18.8, "magnetic_order": "ferromagnetic", "kind_of_order_is_decided_in_this_method": false, "net_moment_μB_per_formula_unit": 12.0, "dimensions_of_bonding": 3, "is_polar": false, "nearest_neighbours_Å": {"Mn–S": 2.38, "Cr–S": 2.42, "Na–S": 2.83}, "neighbours": {"Na": "6 S (2 at 2.83 and 4 at 2.84 Å) [NaS₆ octahedron, angles 76 to 104°]", "Mn": "6 S at 2.38 Å [MnS₆ octahedron, angles 86 to 94°]", "Cr": "6 S at 2.42 Å [CrS₆ octahedron, angles 85 to 95°]", "S1": "3 Cr at 2.42 Å and 3 Na at 2.83 Å", "S2": "1 Mn at 2.38 Å, 2 Cr at 2.42 Å and 2 Na at 2.84 Å"}, "shortest_distances_of_other_pairs_Å": {"Na–Na": 3.52, "Mn–Cr": 3.52, "Cr–Cr": 3.52, "Na–Mn": 3.86, "Na–Cr": 3.86}, "lowest_mixture_of_other_formulas": [{"formula": "Na2MnCr2S6", "space_group": "C2/m", "share_of_atoms": 0.733, "formation_energy_eV_per_atom": -1.141, "structure_is_from": "Alexandria"}, {"formula": "NaCrS2", "space_group": "R-3m", "share_of_atoms": 0.267, "formation_energy_eV_per_atom": -1.269, "structure_is_from": "the Materials Project"}], "energy_above_that_mixture_meV_per_atom": -5}, "structure": {"cell": {"a": 7.044, "c": 19.684}, "sites": [["Na", "9d", 0.5, 0, 0.5], ["Mn", "3a", 0, 0, 0], ["Cr", "9e", 0.5, 0, 0], ["S", "6c", 0, 0, 0.2666], ["S", "18h", 0.1645, 0.8355, 0.0653]], "relaxed_in": "r²SCAN", "before_relaxation": {"source": "a calculated one from the Alexandria database", "space_group": "R-3m", "cell": {"a": 7.061, "c": 19.814}, "sites": [["Na", "9d", 0.5, 0, 0.5], ["Mn", "3a", 0, 0, 0], ["Cr", "9e", 0.5, 0, 0], ["S", "6c", 0, 0, 0.2675], ["S", "18h", 0.1648, 0.8352, 0.0645]]}}, "notes_on_the_results": {"notes": ["Another state ties with parallel spins, which are shown by convention.", "Through its 6 S, Na shares edges with 4 Na, 2 Mn and 4 Cr, and corners with 6 Cr. Through its 6 S, Mn shares edges with 6 Na and 6 Cr. Through its 6 S, Cr shares edges with 4 Na, 2 Mn and 4 Cr, and corners with 6 Na.", "The formation energy is relative to bcc Na, antiferromagnetic δ-Mn (lower in r²SCAN than its usual form), antiferromagnetic bcc Cr and orthorhombic S₈.", "The relaxed crystal is itself among the listed phases, one from Alexandria.", "The magnetic order is undecided, since the lowest states are too close to rank with confidence.", "The gap depends on the order: in r²SCAN and on the same k-points, another state, with opposed spins and no net moment, has a gap that is 0.21 eV wider.", "The band gap is indirect, from a point near k = (0.11, 0.03, 0) to the zone-boundary point k = (0, 0.5, 1). Both edges of the gap belong to the majority spin. The least direct gap within one spin lies at the zone-boundary point k = (0, 0.5, 1). Here k is in the reciprocal axes of the conventional cell.", "Without a U, the gap in r²SCAN of a compound with moments on an open d shell can be several times too narrow."]}, "run_times": {"relaxation_and_ground_state": ["The learned potential PET-OMat, first guess at the structure, which DFT may not use (15 atoms): 8 s on 4 vCPUs (AMD EPYC).", "r²SCAN single point, 8 runs (spin-polarised): from 7 s to 20 s (both of those: 15 atoms, 50 k-points, light settings) on 4 vCPUs, summing to 1.7 min.", "r²SCAN single point, 8 runs (spin-polarised): from 10 s (15 atoms, 162 k-points) to 52 s (30 atoms, 100 k-points) on 16 vCPUs (Intel Xeon), summing to 2.9 min.", "r²SCAN relaxation, 2 runs (spin-polarised): 16 s (15 atoms, 108 k-points, 6 steps) and 32 s (30 atoms, 32 k-points, 5 steps) on 16 vCPUs (Intel Xeon).", "r²SCAN single point with band energies, 2 runs (15 atoms, 200 k-points, spin-polarised): 15 s (bands at 17 k-points) and 31 s (bands at 61 k-points) on 16 vCPUs (Intel Xeon).", "Together these used 79 vCPU-minutes."]}}